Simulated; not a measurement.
{"material": "amorphous HfMgO₃ on monolayer MoTe₂", "family": "amorphous insulators on monolayer channels", "design": {"channel": "MoTe2", "host": "Hf", "guest": "Mg", "share": 0.5, "nitrogen": 0}, "what": "one periodic stack of amorphous HfMgO₃ and monolayer MoTe₂, with two interfaces", "formula": "Hf30Mg30Mo12H8O94Te24", "method": "A stack is periodic, with one perfect trigonal prismatic sheet of 12 formula units between the two faces of a film of the insulator. The film was melted and quenched alone by the learned potential PET-MAD, with every mass set to 25 u, and four hydrogens on each face, which extra anions balance (two H₂O in an oxide). Restraints kept it within 21 Å, the anions apart, and each hydrogen on an anion near its face. That potential, with D3's dispersion, laid the sheet on the film and set the stack's height. Then r²SCAN+rVV10 relaxed its atoms for up to about eight steps at Γ, and r²SCAN at one other k-point lined up the sheet and the film's middle by the potentials at their atoms. The insulator's edges are medians over 6 cells of the glass alone, which PET-MAD quenched and r²SCAN relaxed. They are from PBE0 with 1/ε∞ of exact exchange, in one snapshot of PET-MAD's zero-point and 300 K vibrations. The sheet is cut from the 2H crystal, as r²SCAN+rVV10 relaxes that. Its edges are the free sheet's in HSE06, each moved as spin–orbit coupling moves r²SCAN's. The code is our DFT code, but for the crystal, the spin–orbit shifts and the glass's ε∞, which are VASP's.", "check_against_measurements": {"summary": "This method failed its check, against 20 barriers for holes by photoemission on MoS₂ and WS₂ of one or more layers. A change of insulator was 1.31 eV off (root mean square), where 0.5 was allowed and predicting no change gives 1.28. The values were 1.0 eV off, and the worst, one each of TiO₂ and ZnO, 2.5 eV. Three changes of channel on silica were 0.95 eV off, against 0.57. Six conduction edges by internal photoemission were from 0.4 eV too low to 1.4 eV too high. These figures are from before hydrogen was tethered to the anions in the melt. The channel's gap, which the barrier for electrons subtracts, is unchecked, as are the density, the permittivity and the bonds.", "properties": {}}, "caveats": ["The barriers rest on the dipoles of the film's faces, which the potential and the assumed amount of hydrogen set, and the standard errors leave that out. The potential feels no long-range field, and nothing keeps a film unpolarised. So a stack's barriers are for the film's middle, between faces whose own can differ by 2 eV. An insulator that is grown on a sheet may meet it quite differently, and its screening of the sheet's gap isn't included.", "A stack has a gap if r²SCAN gives it over 0.3 eV at its one k-point. The others are averaged in, and the mean is unsound if they are the majority.", "By our own rule, a cell is partly crystallised if its cations' strongest Bragg peak is over half a perfect crystal's. Glassy ones have 0.15 to 0.4 of it, and some lie between.", "The hybrid's gaps of these glasses can miss those of real films by about 2 eV either way. Silica's is 9.9 eV against a measured 8.9 (Afanas'ev and Stesmans, 2000).", "The quick quench leaves defects in some films, such as molecules of water, or silicon with under four anions."], "this_stack": {"electron_barrier_ev": 2.378, "hole_barrier_ev": 2.414, "r2scan_gap_at_one_k_point_ev": 1.518}, "mean_of_all_stacks": {"electron_barrier_ev": 2.432, "hole_barrier_ev": 2.361, "percent_with_a_gap": 100.0}, "partly_crystallised": false, "strongest_bragg_peak_of_the_cations": 0.191, "closest_pair_across_without_hydrogen": {"atoms": "Te–O", "angstrom": 2.94}, "hydrogens_on_no_anion": 0, "oxygens_with_two_or_more_hydrogens": 0, "quench_ps": 13.8, "structure_from_learned_potential": {"lattice_angstrom": [[12.271, 0.0, 0.0], [-6.135, 10.627, 0.0], [0.0, 0.0, 25.917]], "sites_fractional": [["Mo", 0.1551, 0.6847, 0.0643], ["Te", 0.8167, 0.3456, 0.9957], ["Te", 0.8205, 0.3499, 0.1338], ["Mo", 0.3196, 0.0162, 0.0654], ["Te", 0.9875, 0.688, 0.9973], ["Te", 0.9858, 0.6838, 0.1323], ["Mo", 0.1531, 0.1831, 0.0647], ["Te", 0.8199, 0.8504, 0.9954], ["Te", 0.818, 0.8497, 0.1347], ["Mo", 0.3204, 0.5169, 0.0643], ["Te", 0.9862, 0.1818, 0.9952], ["Te", 0.9861, 0.1831, 0.1337], ["Mo", 0.4858, 0.8488, 0.0652], ["Te", 0.154, 0.5169, 0.9953], ["Te", 0.1516, 0.516, 0.1325], ["Mo", 0.4862, 0.3494, 0.0646], ["Te", 0.1538, 0.0168, 0.9958], ["Te", 0.1536, 0.0179, 0.1348], ["Mo", 0.6531, 0.6836, 0.0644], ["Te", 0.3196, 0.3495, 0.9949], ["Te", 0.3196, 0.3501, 0.1338], ["Mo", 0.8192, 0.016, 0.0649], ["Te", 0.4864, 0.6832, 0.9952], ["Te", 0.486, 0.682, 0.1343], ["Mo", 0.6521, 0.1819, 0.0656], ["Te", 0.3211, 0.8511, 0.9952], ["Te", 0.3195, 0.8491, 0.1347], ["Mo", 0.8191, 0.5149, 0.064], ["Te", 0.4866, 0.1827, 0.9959], ["Te", 0.4861, 0.1834, 0.1343], ["Mo", 0.9862, 0.8538, 0.0656], ["Te", 0.6529, 0.516, 0.9949], ["Te", 0.6532, 0.5162, 0.1325], ["Mo", 0.9856, 0.3489, 0.0639], ["Te", 0.6521, 0.0154, 0.9959], ["Te", 0.6528, 0.0153, 0.1344], ["Hf", 0.3484, 0.1812, 0.6122], ["O", 0.2623, 0.2796, 0.6238], ["O", 0.0651, 0.61, 0.4214], ["Mg", 0.7141, 0.1429, 0.3385], ["Hf", 0.563, 0.2032, 0.5231], ["O", 0.9183, 0.4615, 0.5555], ["Hf", 0.2429, 0.6501, 0.3958], ["O", 0.0967, 0.682, 0.517], ["Mg", 0.4691, 0.0474, 0.3946], ["O", 0.7525, 0.5186, 0.6912], ["O", 0.7955, 0.7552, 0.3298], ["O", 0.5899, 0.3797, 0.7661], ["O", 0.063, 0.6298, 0.6357], ["Mg", 0.6898, 0.9198, 0.4188], ["O", 0.8618, 0.3994, 0.4444], ["O", 0.4791, 0.3602, 0.859], ["Hf", 0.4296, 0.6361, 0.6386], ["O", 0.7262, 0.2381, 0.723], ["O", 0.0288, 0.1128, 0.679], ["O", 0.2221, 0.9439, 0.2961], ["Hf", 0.9246, 0.4124, 0.8444], ["O", 0.9719, 0.5227, 0.9055], ["O", 0.852, 0.5751, 0.3571], ["O", 0.3992, 0.6257, 0.8293], ["O", 0.8944, 0.2578, 0.3749], ["O", 0.6516, 0.0849, 0.4104], ["Mg", 0.0897, 0.9831, 0.668], ["O", 0.1715, 0.5253, 0.5516], ["Hf", 0.3166, 0.528, 0.4982], ["O", 0.7745, 0.0041, 0.3334], ["O", 0.5543, 0.829, 0.6129], ["O", 0.7188, 0.1921, 0.5168], ["O", 0.0371, 0.837, 0.39], ["O", 0.737, 0.3247, 0.3342], ["O", 0.8838, 0.2298, 0.8384], ["Hf", 0.3519, 0.953, 0.8234], ["Hf", 0.7723, 0.4148, 0.7478], ["O", 0.7693, 0.3092, 0.624], ["O", 0.2418, 0.5278, 0.2498], ["O", 0.9668, 0.3017, 0.5032], ["O", 0.3866, 0.1934, 0.5378], ["O", 0.9039, 0.6853, 0.4715], ["Hf", 0.8035, 0.2057, 0.4484], ["Mg", 0.5934, 0.8736, 0.32], ["O", 0.2141, 0.0099, 0.6131], ["Mg", 0.9013, 0.6882, 0.2902], ["Mg", 0.1204, 0.5377, 0.6928], ["O", 0.2553, 0.486, 0.6544], ["O", 0.2925, 0.9309, 0.7404], ["Hf", 0.2168, 0.2943, 0.6977], ["Hf", 0.7396, 0.5781, 0.5108], ["Hf", 0.1035, 0.7865, 0.4536], ["O", 0.6721, 0.5978, 0.4382], ["Hf", 0.1946, 0.6858, 0.5788], ["O", 0.2047, 0.2646, 0.782], ["O", 0.4813, 0.7402, 0.7103], ["O", 0.5255, 0.0958, 0.7828], ["Hf", 0.5899, 0.5215, 0.7155], ["Hf", 0.0272, 0.2483, 0.7928], ["O", 0.0341, 0.079, 0.5266], ["Hf", 0.6181, 0.1598, 0.6554], ["O", 0.2795, 0.8312, 0.4209], ["O", 0.042, 0.8993, 0.7352], ["O", 0.2498, 0.7677, 0.8572], ["Hf", 0.9058, 0.4413, 0.3694], ["Hf", 0.5472, 0.7603, 0.7812], ["O", 0.1888, 0.6736, 0.7455], ["O", 0.6198, 0.6492, 0.7671], ["Hf", 0.8994, 0.2615, 0.6829], ["Mg", 0.0925, 0.9684, 0.5561], ["Mg", 0.3125, 0.0885, 0.4714], ["O", 0.8757, 0.1539, 0.7451], ["Mg", 0.1645, 0.3694, 0.5929], ["O", 0.2895, 0.7203, 0.3196], ["O", 0.8148, 0.8601, 0.4351], ["O", 0.58, 0.6123, 0.6519], ["O", 0.423, 0.8346, 0.7905], ["Mg", 0.4142, 0.8672, 0.4785], ["O", 0.9778, 0.2535, 0.6123], ["Mg", 0.16, 0.3921, 0.3778], ["O", 0.4856, 0.2121, 0.6669], ["Hf", 0.5096, 0.5852, 0.3968], ["Hf", 0.0746, 0.2287, 0.4824], ["Hf", 0.8965, 0.0339, 0.6199], ["Hf", 0.8773, 0.51, 0.6236], ["Mg", 0.3448, 0.8946, 0.3023], ["O", 0.6875, 0.9322, 0.7691], ["O", 0.3146, 0.085, 0.3951], ["O", 0.517, 0.9925, 0.3255], ["O", 0.586, 0.8844, 0.4841], ["Hf", 0.1506, 0.0524, 0.7804], ["O", 0.8767, 0.0915, 0.4494], ["Hf", 0.3564, 0.8188, 0.7168], ["O", 0.3548, 0.1548, 0.7983], ["O", 0.3307, 0.5418, 0.3652], ["Mg", 0.716, 0.1202, 0.7842], ["O", 0.5049, 0.9738, 0.6788], ["Mg", 0.8777, 0.9268, 0.302], ["O", 0.8153, 0.6111, 0.5881], ["O", 0.9446, 0.8478, 0.2528], ["O", 0.4512, 0.0795, 0.8776], ["Hf", 0.0236, 0.4957, 0.4897], ["O", 0.4017, 0.4113, 0.7217], ["Hf", 0.5391, 0.2314, 0.8326], ["Mg", 0.3874, 0.3333, 0.7916], ["O", 0.1582, 0.4699, 0.447], ["O", 0.094, 0.44, 0.8209], ["O", 0.5685, 0.7651, 0.3823], ["O", 0.79, 0.8958, 0.6716], ["O", 0.4237, 0.4873, 0.4589], ["O", 0.9296, 0.4399, 0.6951], ["O", 0.0105, 0.6238, 0.2616], ["O", 0.0357, 0.0501, 0.3333], ["O", 0.3174, 0.7357, 0.6441], ["O", 0.0844, 0.4895, 0.345], ["Mg", 0.6418, 0.9166, 0.6787], ["O", 0.464, 0.0706, 0.4711], ["O", 0.1586, 0.942, 0.4934], ["O", 0.3558, 0.6854, 0.458], ["Mg", 0.6417, 0.65, 0.289], ["O", 0.6446, 0.392, 0.5174], ["O", 0.7268, 0.5567, 0.2622], ["Mg", 0.8731, 0.9614, 0.4954], ["Mg", 0.7822, 0.7439, 0.6167], ["O", 0.729, 0.3162, 0.8259], ["O", 0.5237, 0.0972, 0.5878], ["O", 0.5579, 0.5106, 0.3398], ["O", 0.2426, 0.1344, 0.7086], ["O", 0.9973, 0.0637, 0.7991], ["Mg", 0.8721, 0.9849, 0.7401], ["Mg", 0.4514, 0.9138, 0.6043], ["Hf", 0.1598, 0.9974, 0.352], ["O", 0.9173, 0.5284, 0.7919], ["O", 0.1153, 0.2335, 0.4091], ["O", 0.6968, 0.7043, 0.5422], ["O", 0.5485, 0.7325, 0.2735], ["Mg", 0.1068, 0.7908, 0.7625], ["O", 0.4322, 0.6247, 0.5605], ["O", 0.1709, 0.922, 0.8228], ["O", 0.2186, 0.3454, 0.5251], ["Hf", 0.8339, 0.7267, 0.4027], ["O", 0.7795, 0.9533, 0.5582], ["Mg", 0.3801, 0.627, 0.296], ["Mg", 0.9458, 0.1198, 0.3737], ["O", 0.0815, 0.3453, 0.7196], ["O", 0.958, 0.9059, 0.6088], ["Mg", 0.859, 0.2781, 0.565], ["Mg", 0.1382, 0.5862, 0.2819], ["Mg", 0.3972, 0.1176, 0.7288], ["O", 0.7551, 0.0918, 0.6498], ["Mg", 0.2339, 0.6228, 0.8156], ["Hf", 0.6072, 0.8016, 0.5429], ["O", 0.3431, 0.8331, 0.5479], ["Mg", 0.6799, 0.4499, 0.3281], ["H", 0.719, 0.5233, 0.2281], ["H", 0.0063, 0.6324, 0.2247], ["H", 0.2258, 0.4589, 0.2279], ["H", 0.0259, 0.8968, 0.237], ["H", 0.403, 0.5589, 0.847], ["H", 0.1833, 0.7572, 0.8799], ["H", 0.9376, 0.5776, 0.9088], ["H", 0.4345, 0.3433, 0.8913]]}, "structure_after_r2scan": {"lattice_angstrom": [[12.271, 0.0, 0.0], [-6.135, 10.627, 0.0], [0.0, 0.0, 25.917]], "sites_fractional": [["Mo", 0.0966, 0.6902, 0.066], ["Te", 0.7589, 0.3533, 0.9971], ["Te", 0.7616, 0.3559, 0.1361], ["Mo", 0.2616, 0.023, 0.0665], ["Te", 0.9285, 0.6908, 0.9979], ["Te", 0.9282, 0.69, 0.1346], ["Mo", 0.0953, 0.1903, 0.0663], ["Te", 0.7616, 0.8573, 0.9968], ["Te", 0.7629, 0.8577, 0.1371], ["Mo", 0.2657, 0.5238, 0.0677], ["Te", 0.9281, 0.1898, 0.9967], ["Te", 0.9286, 0.1903, 0.1357], ["Mo", 0.4281, 0.856, 0.0665], ["Te", 0.1003, 0.5231, 0.9982], ["Te", 0.0954, 0.5229, 0.1351], ["Mo", 0.4279, 0.3553, 0.067], ["Te", 0.0954, 0.0238, 0.9968], ["Te", 0.0951, 0.0238, 0.1357], ["Mo", 0.5966, 0.6924, 0.067], ["Te", 0.263, 0.3571, 0.9972], ["Te", 0.2617, 0.3546, 0.1362], ["Mo", 0.7619, 0.0227, 0.0667], ["Te", 0.4295, 0.6901, 0.9973], ["Te", 0.4305, 0.6917, 0.137], ["Mo", 0.594, 0.1887, 0.067], ["Te", 0.2624, 0.8572, 0.9967], ["Te", 0.2618, 0.8563, 0.1361], ["Mo", 0.761, 0.5213, 0.0662], ["Te", 0.4283, 0.1899, 0.9972], ["Te", 0.4278, 0.1886, 0.1365], ["Mo", 0.9278, 0.8582, 0.0665], ["Te", 0.5944, 0.5235, 0.9976], ["Te", 0.5947, 0.5235, 0.1355], ["Mo", 0.9278, 0.3564, 0.0661], ["Te", 0.5951, 0.0228, 0.9971], ["Te", 0.5948, 0.0222, 0.1362], ["Hf", 0.361, 0.1795, 0.6128], ["O", 0.2729, 0.2763, 0.6236], ["O", 0.0787, 0.6069, 0.4204], ["Mg", 0.7255, 0.1394, 0.3386], ["Hf", 0.5757, 0.2004, 0.5229], ["O", 0.9338, 0.4602, 0.5552], ["Hf", 0.2561, 0.6469, 0.3946], ["O", 0.1119, 0.6796, 0.5157], ["Mg", 0.4817, 0.0457, 0.3948], ["O", 0.7646, 0.5161, 0.6899], ["O", 0.8061, 0.7503, 0.3287], ["O", 0.6031, 0.3793, 0.7656], ["O", 0.0752, 0.6295, 0.6349], ["Mg", 0.7035, 0.9165, 0.4179], ["O", 0.8752, 0.3973, 0.4443], ["O", 0.4926, 0.3609, 0.8587], ["Hf", 0.4428, 0.6347, 0.6381], ["O", 0.7388, 0.2371, 0.7222], ["O", 0.0395, 0.1124, 0.6804], ["O", 0.2339, 0.9439, 0.2965], ["Hf", 0.934, 0.4118, 0.8452], ["O", 0.9481, 0.5091, 0.9083], ["O", 0.8677, 0.5733, 0.3552], ["O", 0.411, 0.6236, 0.8277], ["O", 0.9098, 0.2563, 0.3753], ["O", 0.6644, 0.0842, 0.4105], ["Mg", 0.1029, 0.9842, 0.6683], ["O", 0.1854, 0.5233, 0.551], ["Hf", 0.331, 0.5259, 0.4976], ["O", 0.7845, 1.0, 0.3336], ["O", 0.5675, 0.8269, 0.6135], ["O", 0.7314, 0.1896, 0.5166], ["O", 0.0506, 0.8356, 0.3893], ["O", 0.7506, 0.3217, 0.3342], ["O", 0.896, 0.2299, 0.8393], ["Hf", 0.367, 0.9541, 0.8234], ["Hf", 0.7855, 0.4134, 0.7468], ["O", 0.7839, 0.3064, 0.6237], ["O", 0.2506, 0.527, 0.2466], ["O", 0.9807, 0.2995, 0.5027], ["O", 0.3995, 0.1905, 0.5389], ["O", 0.9174, 0.6803, 0.4702], ["Hf", 0.8168, 0.2035, 0.4485], ["Mg", 0.6027, 0.8678, 0.3194], ["O", 0.2278, 0.0081, 0.6137], ["Mg", 0.9144, 0.6874, 0.2882], ["Mg", 0.1332, 0.5372, 0.6931], ["O", 0.2679, 0.4839, 0.654], ["O", 0.3062, 0.9302, 0.7406], ["Hf", 0.2292, 0.2951, 0.6975], ["Hf", 0.7529, 0.5762, 0.5094], ["Hf", 0.1172, 0.7835, 0.4524], ["O", 0.6859, 0.5959, 0.4367], ["Hf", 0.207, 0.6831, 0.5781], ["O", 0.2179, 0.2652, 0.7821], ["O", 0.4923, 0.7367, 0.7105], ["O", 0.537, 0.0965, 0.7818], ["Hf", 0.603, 0.5198, 0.7149], ["Hf", 0.0399, 0.2493, 0.7938], ["O", 0.049, 0.076, 0.5253], ["Hf", 0.6313, 0.1573, 0.6551], ["O", 0.2932, 0.8296, 0.419], ["O", 0.057, 0.9006, 0.7357], ["O", 0.2619, 0.7674, 0.857], ["Hf", 0.9196, 0.4391, 0.3695], ["Hf", 0.5608, 0.7594, 0.7809], ["O", 0.2022, 0.6727, 0.7459], ["O", 0.6323, 0.6478, 0.7664], ["Hf", 0.9131, 0.2599, 0.6828], ["Mg", 0.1069, 0.9659, 0.5562], ["Mg", 0.3243, 0.0861, 0.472], ["O", 0.8888, 0.1554, 0.7461], ["Mg", 0.1774, 0.3671, 0.592], ["O", 0.3026, 0.7169, 0.3184], ["O", 0.8311, 0.8589, 0.4334], ["O", 0.5915, 0.6089, 0.6512], ["O", 0.4381, 0.836, 0.7906], ["Mg", 0.4276, 0.8639, 0.4781], ["O", 0.9913, 0.2514, 0.612], ["Mg", 0.1703, 0.3874, 0.3767], ["O", 0.4999, 0.2113, 0.6666], ["Hf", 0.5224, 0.5811, 0.395], ["Hf", 0.0878, 0.2256, 0.4817], ["Hf", 0.9076, 0.0323, 0.6201], ["Hf", 0.89, 0.5078, 0.6227], ["Mg", 0.3543, 0.8913, 0.3042], ["O", 0.6995, 0.9314, 0.7671], ["O", 0.3254, 0.0839, 0.3956], ["O", 0.5278, 0.9885, 0.326], ["O", 0.5991, 0.8793, 0.4835], ["Hf", 0.1645, 0.0538, 0.7806], ["O", 0.8894, 0.0886, 0.4495], ["Hf", 0.37, 0.8175, 0.7171], ["O", 0.3683, 0.1563, 0.7979], ["O", 0.3426, 0.5369, 0.3635], ["Mg", 0.7294, 0.1225, 0.7844], ["O", 0.5183, 0.9722, 0.6791], ["Mg", 0.8871, 0.9231, 0.3017], ["O", 0.828, 0.6083, 0.5867], ["O", 0.955, 0.8477, 0.2511], ["O", 0.4671, 0.0815, 0.8773], ["Hf", 0.038, 0.4935, 0.4891], ["O", 0.4147, 0.4102, 0.7212], ["Hf", 0.5527, 0.2321, 0.8319], ["Mg", 0.4009, 0.3343, 0.7913], ["O", 0.1714, 0.4665, 0.4458], ["O", 0.106, 0.4414, 0.824], ["O", 0.5811, 0.7613, 0.3818], ["O", 0.8028, 0.893, 0.6714], ["O", 0.4386, 0.4866, 0.458], ["O", 0.9425, 0.4385, 0.6945], ["O", 0.0333, 0.6382, 0.2585], ["O", 0.0458, 0.0472, 0.3324], ["O", 0.3293, 0.7337, 0.6442], ["O", 0.0961, 0.4869, 0.343], ["Mg", 0.6546, 0.9139, 0.6799], ["O", 0.4764, 0.0684, 0.4711], ["O", 0.1724, 0.9369, 0.4936], ["O", 0.3671, 0.682, 0.4571], ["Mg", 0.6533, 0.6445, 0.2869], ["O", 0.6584, 0.39, 0.5164], ["O", 0.7415, 0.5535, 0.26], ["Mg", 0.8861, 0.9571, 0.4951], ["Mg", 0.7973, 0.7424, 0.6159], ["O", 0.7415, 0.3117, 0.8231], ["O", 0.5387, 0.0942, 0.5876], ["O", 0.5704, 0.5057, 0.3381], ["O", 0.2558, 0.1344, 0.7084], ["O", 0.0108, 0.0648, 0.7995], ["Mg", 0.8856, 0.9862, 0.7401], ["Mg", 0.4637, 0.9106, 0.6049], ["Hf", 0.1716, 0.9973, 0.3521], ["O", 0.9294, 0.5261, 0.7917], ["O", 0.1294, 0.2293, 0.4086], ["O", 0.7128, 0.7054, 0.5405], ["O", 0.5593, 0.7268, 0.2725], ["Mg", 0.1222, 0.7928, 0.7632], ["O", 0.4466, 0.623, 0.5599], ["O", 0.1862, 0.9247, 0.8234], ["O", 0.2317, 0.3431, 0.524], ["Hf", 0.8481, 0.7239, 0.4013], ["O", 0.7932, 0.9526, 0.5581], ["Mg", 0.3891, 0.6202, 0.2936], ["Mg", 0.9577, 0.1162, 0.3738], ["O", 0.0949, 0.3468, 0.7206], ["O", 0.972, 0.9062, 0.6088], ["Mg", 0.8726, 0.2768, 0.5644], ["Mg", 0.1493, 0.5856, 0.2802], ["Mg", 0.4106, 0.1174, 0.7287], ["O", 0.7691, 0.0887, 0.6508], ["Mg", 0.2463, 0.6216, 0.8159], ["Hf", 0.6208, 0.8002, 0.5432], ["O", 0.3577, 0.8299, 0.5479], ["Mg", 0.6947, 0.4474, 0.3265], ["H", 0.737, 0.5182, 0.2265], ["H", 0.047, 0.6695, 0.2236], ["H", 0.2322, 0.4573, 0.2246], ["H", 0.0395, 0.8999, 0.2386], ["H", 0.4156, 0.5589, 0.8468], ["H", 0.1968, 0.7607, 0.8798], ["H", 0.9217, 0.5711, 0.9077], ["H", 0.4488, 0.3409, 0.8913]]}, "definitions": "The barrier for holes is the channel's valence edge less the insulator's, and that for electrons is the insulator's conduction edge less the channel's. By our own rule, the glass's valence edge passes over one filled level for every 20 anions, which in oxides usually puts it 0.2 to 0.7 eV under the highest, and with nitrogen can put it further. Its conduction edge passes over up to as many empty levels that are spread over fewer than ten atoms.", "run_times": ["r²SCAN and HSE06 on the channel in our DFT code, 2 runs (3 to 12 atoms): 17 to 235 s each on 16 vCPUs (AMD EPYC, Intel Xeon).", "melt, quench and vibrations of the glass with PET-MAD, 6 runs (110 atoms): 1,648 to 2,528 s each on 4 vCPUs (AMD EPYC).", "r²SCAN relaxation of the glass in our DFT code, 6 runs (110 atoms): 123 to 495 s each on 16 vCPUs (AMD EPYC, Intel Xeon).", "levels of the glass in our DFT code, once with HSE06 and twice with dielectric-dependent PBE0, 6 runs (110 atoms): 381 to 506 s each on 16 vCPUs (AMD EPYC).", "melt and quench of the film with PET-MAD, 16 runs (162 atoms): 2,779 to 4,248 s each on 4 vCPUs (AMD EPYC).", "relaxation of the sheet on the film with PET-MAD and D3, 16 runs (198 atoms): 366 to 785 s each on 4 vCPUs (AMD EPYC, Intel Xeon).", "r²SCAN+rVV10 relaxation of the stack in our DFT code, 15 runs (198 atoms): 132 to 308 s each on 16 vCPUs (AMD EPYC, Intel Xeon).", "r²SCAN+rVV10 relaxation of the stack in our DFT code, with no result as it stopped with an error, 2 runs: 454 to 759 s each on 16 vCPUs (AMD EPYC, Intel Xeon)."]}